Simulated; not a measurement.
{"formula": "V2Mo3", "space_group": "R-3m", "property": "orbital make-up of the electronic states", "method": {"name": "r²SCAN, with Löwdin's projections of the states", "program": "our DFT code", "known_error": "In our tests on 61 crystals, our DFT code and VASP agreed within 0.05 eV on a centre and 1 point on a share nine times in ten, but another choice of orbitals often changes a share by 10 to 60% of itself, and typically moves a centre by 0.1 eV, or by 0.3 for an early metal's d and 0.7 for a metal's p."}, "notes": ["Our DFT code projects the states on free atoms' orbitals, made orthogonal by Löwdin's method, and our own script averages over energy, so counts and shares are approximate.", "A shell's centre is the mean energy of the middle 80% of its filled states, over all its element's atoms, and its marks are the means around their 10% and 90% points. Its count includes its share of the bonds, so a formally empty shell has one too.", "Energies are from the Fermi level, and states are counted down to −17 eV. A shell may have gaps between its marks, so its centre is a mean and needn't be a level. Weight in a distant band can pull a mark far out, and the centre too.", "Densities of states are of both spins, and are converged to about 5%, except beside narrow peaks and in dips. Those at the Fermi level are averaged over about 0.1 eV, so beside a steep edge they take in its tail.", "The rest of the states lies in shells that aren't named, such as most elements' outer s, or in no orbital, as between the atoms. Most metals' empty p shells aren't projected on, so their neighbours' counts and shares take in part of that weight."], "structure": {"cell": {"a": 4.337, "c": 13.447}, "sites": [["V", "6c", 0, 0, 0.3978], ["Mo", "3a", 0, 0, 0], ["Mo", "6c", 0, 0, 0.1994]], "relaxed_in": "r²SCAN", "starting_structure": "a calculated one from the Alexandria database"}, "values": {"filled_shells": {"V 3d": {"electrons_per_atom": 3.8, "centre_eV": -1.73, "lower_mark_eV": -3.7, "upper_mark_eV": -0.4}, "Mo 4d": {"electrons_per_atom": 5.3, "centre_eV": -2.43, "lower_mark_eV": -4.1, "upper_mark_eV": -0.8}}, "states_at_the_fermi_level_per_eV_per_atom": 0.57, "mean_states_per_eV_per_atom_in_ranges_from_the_fermi_level": {"−1.5 to 0 eV": 1.21, "−0.3 to 0 eV": 0.65, "0 to 0.3 eV": 0.52, "0 to 1.5 eV": 0.71}, "shares_at_the_fermi_level_percent": {"V 3d": 49, "Mo 4d": 34, "the rest": 18}, "states_at_the_fermi_level_per_eV_per_atom_of_its_element": {"V 3d": 0.69, "Mo 4d": 0.32}}, "ground_state": {"method": "r²SCAN", "program": "our DFT code", "energy_above_hull_meV_per_atom": 0, "magnetic_order": "none"}, "notes_on_the_results": {"notes": ["Within 1.5 eV of the Fermi level the density of states, per eV and atom and averaged over about 0.1 eV, is highest (1.82) at −1.05 eV. It stays above half of that from −2.73 to −0.48 eV. Within 1.5 eV of the Fermi level it is lowest (0.50) at +0.25 eV."]}, "run_times": {"this_property": ["Our DFT code, r²SCAN single point with density of states (5 atoms, 10×10×10 k-mesh, 18×18×18 k-mesh for the density of states): 9 s on 16 vCPUs (AMD EPYC)."]}}